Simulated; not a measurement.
{"formula": "CuGa2O4", "space_group": "Imma", "property": "surface energy and band edges", "of": {"face": "(0 0 1)", "termination": "half a plane of Ga, with 2 O at 0.12 Å beneath it as cut"}, "method": {"name": "r²SCAN on a slab, with HSE06 for the band edges that are marked so", "program": "dft", "known_error": "Magnets with a gap are untested, and on ten faces of other crystals ionisation energies were on average 0.8 eV too low in r²SCAN and 0.4 eV off in HSE06, and up to 1.7 and 1.1 too low."}, "notes": ["The slab was started in the crystal's magnetic order, and no other was tried at the face.", "The band edges are the crystal's own, and leave out the face's states in the gap.", "The moments are sizes, for each element's outermost atoms, however deep those lie. Each is within a sphere whose radius is about 0.4 of its atom's shortest bond, so a change in that bond at the face changes the value by that alone.", "The cut leaves half of one plane on each side, and a face that ends in a whole plane can have very different values.", "The cut breaks 18.3 Ga–O (1.97 to 2.03 Å) and 12.2 Cu–O (2.30 Å) bonds per nm², for the two new faces together.", "The slab's atoms weren't shaken in DFT, so any distortion that orders the orbitals at the face may have been missed. In our tests with a U on six faces whose ions have a choice of orbitals, shaking lowered two surface energies, by 12 and 23%.", "The slab is bare and stoichiometric. A learned potential (PET-OMat) chose its cut and starting positions, from which r²SCAN relaxed it, with its middle held. A reconstruction may have been missed.", "The remaining notes are on the crystal's structure and ground state.", "r²SCAN can choose the wrong magnetic order, or give one to a crystal that really has none."], "caution": "Some of these results are doubtful; see the notes after them.", "structure": {"cell": {"a": 5.672, "b": 5.782, "c": 8.718}, "sites": [["Cu", "4c", 0.25, 0.25, 0.25], ["Ga", "4a", 0, 0, 0], ["Ga", "4e", 0, 0.25, 0.6403], ["O", "8h", 0, 0.0148, 0.2329], ["O", "8i", 0.2354, 0.25, 0.9866]], "relaxed_in": "r²SCAN", "starting_structure": "a calculated one from the Materials Project", "slab": {"atoms": 140, "thickness_A": 21.8, "surface_cell": {"a": 8.1, "b": 8.1, "gamma": 88.9}}}, "values": {"surface_energy_J_per_m2": 1.17, "ionisation_energy_eV": 7.37, "electron_affinity_eV": 6.19, "ionisation_energy_hse06_eV": 8.83, "electron_affinity_hse06_eV": 5.62, "gap_at_face_eV": 0.86, "empty_surface_states_below_conduction_bottom_eV": 0.32, "tensile_surface_stress_averaged_over_directions_N_per_m": -0.3, "outer_atoms_move_out_from_slab_middle_A": {"Ga": -0.53}, "moment_within_spheres_of_topmost_atoms_μB": {"Cu": 0.66}, "their_moment_within_spheres_in_the_crystal_μB": {"Cu": 0.68}}, "ground_state": {"method": "r²SCAN", "program": "dft", "energy_above_hull_meV_per_atom": 35, "magnetic_order": "antiferromagnetic"}, "notes_on_the_results": {"notes": ["Relaxing forms new Ga–O bonds of 2.08 Å in place of severed ones.", "It moves Ga atoms by up to 1.5 Å, so the values are of a face that has rearranged, and may no longer end as it was cut.", "The remaining notes are on the crystal's structure and ground state.", "Learned potentials relaxed some other structures of this formula and put them higher, and DFT didn't calculate them, so one may still be lower.", "Without a U, the gap in r²SCAN of a compound with moments on an open d shell can be several times too narrow."]}, "run_times": {"this_property": ["The learned potential PET-OMat, first guess at the structure, which DFT may not use (28 atoms): 9 s on 4 vCPUs (Intel Xeon).", "The learned potential PET-OMat, screening and relaxations of candidate slabs, 4 runs: from 2.7 min (at most 96 atoms, 1 face) to 9.1 min (at most 200 atoms, 7 faces) on 16 vCPUs, summing to 21 min.", "r²SCAN relaxation in a fixed cell, 8 runs (spin-polarised, cell with vacuum): from 70 s (84 atoms, 4 k-points, 6 steps) to 8.3 min (84 atoms, 28 k-points, 5 steps) on 16 vCPUs (AMD EPYC), summing to 37 min.", "r²SCAN relaxation in a fixed cell (140 atoms, 28 k-points, spin-polarised, cell with vacuum, 7 steps): 13 min on 32 vCPUs (AMD EPYC).", "r²SCAN single point, 17 runs (spin-polarised): from 19 s (28 atoms, 48 k-points) to 9.7 min (84 atoms, 60 k-points, cell with vacuum) on 16 vCPUs (AMD EPYC), summing to 48 min.", "r²SCAN single point, 2 runs (140 atoms, 60 k-points, spin-polarised, cell with vacuum): 6.3 to 22 min each on 32 vCPUs.", "r²SCAN single point with band energies, 4 runs (spin-polarised): from 8 s (28 atoms, 30 k-points, bands at 1 k-point) to 12 min (140 atoms, 15 k-points, bands at 22 k-points, cell with vacuum) on 16 vCPUs (AMD EPYC), summing to 36 min.", "r²SCAN single point with band energies (140 atoms, 60 k-points, bands at 22 k-points, spin-polarised, cell with vacuum): 24 min on 32 vCPUs (Intel Xeon).", "HSE06 single point with band energies (28 atoms, 30 k-points, bands at 2 k-points, spin-polarised): 83 s on 16 vCPUs (AMD EPYC).", "HSE06 single point, 4 runs (spin-polarised, cell with vacuum): from 4.3 min (84 atoms, 4 k-points) to 20 min (84 atoms, 8 k-points) on 16 vCPUs (AMD EPYC), summing to 47 min.", "Together these used 86 vCPU-hours.", "These runs were for 4 cuts of its faces together."]}}